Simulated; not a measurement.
{"formula": "AgGaSnSe4", "space_group": "I-4", "property": "infrared spectrum", "method": {"name": "r²SCAN+rVV10, from the harmonic vibrations at Γ and the Born charges, with the response to a field in r²SCAN", "program": "dft", "known_error": "In our tests of r²SCAN on 200 measured infrared and Raman lines of 41 crystals, half of the frequencies were within 1.6% and nine in ten within 7%, soft ones worst, but no intensity was compared with a measurement."}, "notes": ["By symmetry, the optical modes are 3A, seen in Raman spectra alone; and 5B + 5E, seen in both Raman and infrared spectra.", "Only a few kinds of bond are examined in naming a mode's motion, so it may also stretch others.", "The lines are at their harmonic, transverse frequencies. Stability away from Γ wasn't calculated. Intensities are areas, averaged over directions and for a mole of the formula as it's written. A relative one has the largest as 100, and is null where symmetry forbids the line. Brackets give the direction of the field that is absorbed. Only the main shares of the kinetic energy are given.", "The values leave out spin–orbit coupling.", "The remaining notes are on the crystal's structure and ground state.", "r²SCAN+rVV10 puts Cu's and Ag's filled d levels too high, so such a compound's gap is typically 0.6 to 1.1 eV too narrow, and can close."], "structure": {"cell": {"a": 5.878, "c": 10.817}, "sites": [["Ag", "2a", 0, 0, 0], ["Ga", "2c", 0, 0.5, 0.25], ["Sn", "2b", 0, 0, 0.5], ["Se", "8g", 0.2379, 0.2498, 0.6432]], "relaxed_in": "r²SCAN+rVV10", "starting_structure": "a calculated one from the Materials Project"}, "values": {"infrared_active_lines": 10, "strongest_line_cm-1": 227, "its_intensity_km_per_mol": 388, "total_intensity_km_per_mol": 1077, "highest_polar_longitudinal_frequency_cm-1": 261, "lines": [{"frequency_cm-1": 46, "symmetry": "E (⊥ c)", "relative_intensity": 2, "raman_active": true, "kinetic_energy": "Ag 47%, Se 44%"}, {"frequency_cm-1": 63, "symmetry": "B (∥ c)", "relative_intensity": 2, "raman_active": true, "kinetic_energy": "Ag 54%, Sn 22%, Se 21%"}, {"frequency_cm-1": 87, "symmetry": "E (⊥ c)", "relative_intensity": 3, "raman_active": true, "kinetic_energy": "Se 44%, Sn 36%, Ga 15%"}, {"frequency_cm-1": 115, "symmetry": "B (∥ c)", "relative_intensity": 7, "raman_active": true, "kinetic_energy": "Se 62%, Ga 34%"}, {"frequency_cm-1": 128, "symmetry": "A", "relative_intensity": null, "raman_active": true, "kinetic_energy": "Se 100%"}, {"frequency_cm-1": 144, "symmetry": "E (⊥ c)", "relative_intensity": 17, "raman_active": true, "kinetic_energy": "Se 63%, Ag 31%"}, {"frequency_cm-1": 153, "symmetry": "B (∥ c)", "relative_intensity": 19, "raman_active": true, "kinetic_energy": "Se 55%, Ag 25%, Sn 16%"}, {"frequency_cm-1": 172, "symmetry": "A", "relative_intensity": null, "raman_active": true, "kinetic_energy": "Se 100%"}, {"frequency_cm-1": 201, "symmetry": "A", "relative_intensity": null, "raman_active": true, "kinetic_energy": "Se 100%"}, {"frequency_cm-1": 207, "symmetry": "B (∥ c)", "relative_intensity": 53, "raman_active": true, "kinetic_energy": "Se 54%, Ga 46%", "motion": "stretches Ga–Se"}, {"frequency_cm-1": 227, "symmetry": "E (⊥ c)", "relative_intensity": 100, "raman_active": true, "kinetic_energy": "Se 59%, Sn 39%", "motion": "stretches Sn–Se"}, {"frequency_cm-1": 242, "symmetry": "B (∥ c)", "relative_intensity": 20, "raman_active": true, "kinetic_energy": "Se 57%, Sn 41%", "motion": "stretches Sn–Se"}, {"frequency_cm-1": 248, "symmetry": "E (⊥ c)", "relative_intensity": 55, "raman_active": true, "kinetic_energy": "Ga 58%, Se 39%", "motion": "stretches Ga–Se"}]}, "ground_state": {"method": "r²SCAN+rVV10", "program": "dft", "energy_above_hull_meV_per_atom": 11, "magnetic_order": "none"}, "notes_on_the_results": {"notes": ["The Born charges, as means over directions and each element's atoms, are 1.07 for Ag, 2.66 for Ga, 3.07 for Sn and −1.70 for Se. A line's dipole needn't follow from the mean Born charges, since their principal values run from −2.55 to −0.96 for Se."]}, "run_times": {"this_property": ["r²SCAN+rVV10 finite-difference Γ-point phonons with their ground state (7 atoms, 128 k-points): 51 s on 16 vCPUs (AMD EPYC).", "r²SCAN DFPT permittivity and Born charges with their ground state (7 atoms, 128 k-points, 432-point k-mesh for the density and further k-points of its own for the field's response): 45 s on 16 vCPUs (AMD EPYC).", "Together these used 26 vCPU-minutes."]}}